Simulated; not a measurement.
{"material": "amorphous Zr₀.₈Hf₀.₂O₂ on Ga₂AsSb", "family": "amorphous insulators on silicon, germanium and other cubic channels", "design": {"channel": "Ga2AsSb", "host": "Zr", "guest": "Hf", "share": 0.2, "nitrogen": 0}, "what": "one periodic stack of amorphous Zr₀.₈Hf₀.₂O₂ and Ga₂AsSb(001), with two interfaces", "formula": "Ga48Hf9Zr36As20O102Sb20", "method": "A stack is periodic, with two abrupt interfaces on Ga₂AsSb(001), and has no native oxide, interlayer, hydrogen or fixed charge. Both of the channel's faces end in Ga. The insulator has just enough extra anions to take the electrons of the faces' cut bonds. The channel is an unstrained, ordered cell of eight atoms, and not a random alloy. The insulator was melted and quenched between the faces by the learned potential PET-MAD, with every mass set to 25 u, under restraints that keep the channel whole, its back bonds free of anions, the anions apart and the film unpolarised. Then r²SCAN relaxed it for up to about eight steps at one k-point, with the channel's inner planes held, and lined up the two sides by the potentials at their atoms. The insulator's edges are medians over 6 cells of the glass alone, which PET-MAD quenched and r²SCAN relaxed. They are from PBE0 with 1/ε∞ of exact exchange, in one snapshot of PET-MAD's zero-point and 300 K vibrations. The channel's edges are HSE06's at r²SCAN's lattice, with the valence edge raised as spin–orbit coupling raises r²SCAN's. The code is our DFT code, but for the channel's lattice and spin–orbit shift and the glass's ε∞, which are VASP's.", "check_against_measurements": {"summary": "This method failed its check, against internal photoemission from one group on 12 channels and photoemission from seven groups on silicon. Between channels, a change in the insulator's conduction edge over the channel's valence edge was 0.68 eV off (root mean square), where 0.5 was allowed and predicting no change gives 0.70. A change of insulator was 0.69 eV off for electrons, against 0.64, and 0.87 for holes, against 0.92. Without silica, both were about twice as far off as predicting no change. Against internal photoemission, the conduction edges of insulators other than silica lay 0.5 eV too low on silicon, on average, and 0.5 eV too high on germanium. Barriers for holes were 0.7 eV too high on average, and Al₂O₃'s and HfO₂'s on silicon 0.9 to 2.3 eV too high. Nine of the alloy channels weren't compared, SiGe among them. The channel's gap, which the barrier for electrons subtracts, is unchecked, as are the density, the permittivity and the bonds.", "properties": {}}, "caveats": ["The potential feels no long-range field, and it sets where the ions near the interface end up, and so the interface's dipole. Melting eight pairs again in r²SCAN moved their mean barriers by up to 0.7 eV, and the standard errors leave that out.", "A stack has a gap if r²SCAN gives it over 0.3 eV at its one k-point. The others are averaged in, and the mean is unsound if they are the majority.", "By our own rule, a cell is partly crystallised if its cations' strongest Bragg peak is over half a perfect crystal's. Glassy ones have 0.15 to 0.4 of it, and some lie between.", "The hybrid's gaps of these glasses can miss those of real films by about 2 eV either way. Silica's is 9.9 eV against a measured 8.9 (Afanas'ev and Stesmans, 2000)."], "this_stack": {"electron_barrier_ev": 1.919, "hole_barrier_ev": 3.203, "r2scan_gap_at_one_k_point_ev": 1.28}, "mean_of_all_stacks": {"electron_barrier_ev": 1.904, "hole_barrier_ev": 3.216, "percent_with_a_gap": 100.0}, "partly_crystallised": false, "strongest_bragg_peak_of_the_cations": 0.352, "mean_atom_of_the_channel_faces": {"bonds_to_insulator_anions": 2.0, "bonds_to_insulator_cations": 0.0, "bonds_along_the_face": 0.0, "share_with_under_four_bonds": 0.125}, "largest_force_left_ev_angstrom": 0.054, "quench_ps": 13.8, "structure_from_learned_potential": {"lattice_angstrom": [[11.814, 0.0, 0.0], [0.0, 11.814, 0.0], [0.0, 0.0, 31.287]], "sites_fractional": [["Ga", 0.9821, 0.9912, 0.4739], ["Ga", 0.2752, 0.2928, 0.4707], ["Ga", 0.8895, 0.476, 0.5012], ["Ga", 0.2716, 0.7844, 0.4786], ["Ga", 0.5401, 0.002, 0.4763], ["Ga", 0.7365, 0.2491, 0.4699], ["Ga", 0.4799, 0.4777, 0.4507], ["Ga", 0.7696, 0.7948, 0.4736], ["As", 0.1219, 0.3867, 0.4293], ["Sb", 0.38, 0.1192, 0.4336], ["As", 0.1302, 0.8812, 0.4292], ["Sb", 0.3612, 0.6391, 0.4219], ["As", 0.6278, 0.3686, 0.4198], ["Sb", 0.8824, 0.1362, 0.4242], ["As", 0.6365, 0.8843, 0.422], ["Sb", 0.8711, 0.6212, 0.4345], ["Ga", 0.023, 0.2585, 0.379], ["Ga", 0.243, 0.0031, 0.38], ["Ga", 0.0163, 0.7475, 0.3822], ["Ga", 0.2347, 0.4958, 0.3776], ["Ga", 0.5019, 0.2392, 0.3777], ["Ga", 0.7478, 0.01, 0.3768], ["Ga", 0.5131, 0.755, 0.3782], ["Ga", 0.7458, 0.5048, 0.3782], ["As", 0.125, 0.125, 0.3304], ["Sb", 0.375, 0.375, 0.3304], ["As", 0.125, 0.625, 0.3304], ["Sb", 0.375, 0.875, 0.3304], ["As", 0.625, 0.125, 0.3304], ["Sb", 0.875, 0.375, 0.3304], ["As", 0.625, 0.625, 0.3304], ["Sb", 0.875, 0.875, 0.3304], ["Ga", 0.0087, 0.0, 0.2832], ["Ga", 0.2413, 0.25, 0.2832], ["Ga", 0.0087, 0.5, 0.2832], ["Ga", 0.2413, 0.75, 0.2832], ["Ga", 0.5087, 0.0, 0.2832], ["Ga", 0.7413, 0.25, 0.2832], ["Ga", 0.5087, 0.5, 0.2832], ["Ga", 0.7413, 0.75, 0.2832], ["As", 0.125, 0.375, 0.236], ["Sb", 0.375, 0.125, 0.236], ["As", 0.125, 0.875, 0.236], ["Sb", 0.375, 0.625, 0.236], ["As", 0.625, 0.375, 0.236], ["Sb", 0.875, 0.125, 0.236], ["As", 0.625, 0.875, 0.236], ["Sb", 0.875, 0.625, 0.236], ["Ga", 0.0087, 0.25, 0.1888], ["Ga", 0.2413, 0.0, 0.1888], ["Ga", 0.0087, 0.75, 0.1888], ["Ga", 0.2413, 0.5, 0.1888], ["Ga", 0.5087, 0.25, 0.1888], ["Ga", 0.7413, 0.0, 0.1888], ["Ga", 0.5087, 0.75, 0.1888], ["Ga", 0.7413, 0.5, 0.1888], ["As", 0.125, 0.125, 0.1416], ["Sb", 0.375, 0.375, 0.1416], ["As", 0.125, 0.625, 0.1416], ["Sb", 0.375, 0.875, 0.1416], ["As", 0.625, 0.125, 0.1416], ["Sb", 0.875, 0.375, 0.1416], ["As", 0.625, 0.625, 0.1416], ["Sb", 0.875, 0.875, 0.1416], ["Ga", 0.0034, 0.0069, 0.0931], ["Ga", 0.2436, 0.2459, 0.0942], ["Ga", 0.0073, 0.5056, 0.0934], ["Ga", 0.2386, 0.7454, 0.094], ["Ga", 0.5036, 0.0121, 0.0942], ["Ga", 0.7404, 0.2441, 0.0914], ["Ga", 0.5052, 0.5083, 0.092], ["Ga", 0.7406, 0.7432, 0.0926], ["As", 0.1351, 0.3819, 0.0507], ["Sb", 0.3843, 0.1427, 0.04], ["As", 0.1169, 0.8748, 0.05], ["Sb", 0.3888, 0.6516, 0.0449], ["As", 0.626, 0.3762, 0.0444], ["Sb", 0.8649, 0.1168, 0.0387], ["As", 0.6086, 0.8738, 0.0517], ["Sb", 0.8736, 0.6213, 0.0396], ["Ga", 0.9972, 0.2787, 0.0073], ["Ga", 0.2669, 0.9739, 0.0089], ["Ga", 0.9723, 0.7906, 0.9965], ["Ga", 0.2704, 0.5043, 0.0054], ["Ga", 0.489, 0.3111, 0.9873], ["Ga", 0.7326, 0.9445, 0.9963], ["Ga", 0.5046, 0.8235, 0.9829], ["Ga", 0.7688, 0.4576, 0.9924], ["O", 0.3713, 0.6103, 0.9054], ["O", 0.6434, 0.2764, 0.5649], ["Zr", 0.7747, 0.9543, 0.7277], ["Zr", 0.6609, 0.1033, 0.5572], ["Zr", 0.2948, 0.3174, 0.6646], ["O", 0.9083, 0.0073, 0.8362], ["O", 0.9559, 0.884, 0.5804], ["Hf", 0.5535, 0.2881, 0.6236], ["O", 0.2475, 0.6563, 0.6545], ["Zr", 0.1115, 0.9047, 0.5599], ["O", 0.3397, 0.8495, 0.8823], ["O", 0.5599, 0.6207, 0.7077], ["O", 0.416, 0.6058, 0.5487], ["Zr", 0.2937, 0.6895, 0.5927], ["O", 0.8336, 0.2757, 0.8901], ["O", 0.0577, 0.4777, 0.8952], ["O", 0.7604, 0.2068, 0.8042], ["O", 0.507, 0.4279, 0.8801], ["Zr", 0.3886, 0.6925, 0.6953], ["O", 0.1718, 0.2319, 0.7083], ["Hf", 0.2534, 0.4808, 0.9076], ["O", 0.2003, 0.3226, 0.7904], ["Zr", 0.5777, 0.57, 0.8242], ["O", 0.4454, 0.1965, 0.6651], ["Hf", 0.9788, 0.3342, 0.9136], ["Zr", 0.7251, 0.6712, 0.7388], ["O", 0.2694, 0.0447, 0.7196], ["O", 0.6727, 0.4546, 0.9438], ["O", 0.9083, 0.3938, 0.6414], ["O", 0.0912, 0.4936, 0.7503], ["O", 0.0491, 0.209, 0.8755], ["O", 0.2272, 0.0559, 0.7983], ["O", 0.1827, 0.0183, 0.9606], ["O", 0.8984, 0.3744, 0.9721], ["O", 0.2626, 0.5169, 0.8447], ["O", 0.6607, 0.5124, 0.7659], ["O", 0.4591, 0.1175, 0.7468], ["Zr", 0.3415, 0.4419, 0.5518], ["O", 0.084, 0.0406, 0.6054], ["Hf", 0.7669, 0.3734, 0.7841], ["O", 0.0031, 0.6921, 0.7134], ["O", 0.8325, 0.827, 0.7669], ["O", 0.1692, 0.8123, 0.6106], ["Zr", 0.5811, 0.1479, 0.7936], ["O", 0.9668, 0.6872, 0.8401], ["O", 0.6922, 0.8154, 0.7005], ["Zr", 0.2988, 0.7024, 0.8439], ["O", 0.4069, 0.8213, 0.5841], ["O", 0.7163, 0.252, 0.6437], ["Zr", 0.2998, 0.1878, 0.7621], ["O", 0.0424, 0.2967, 0.5777], ["O", 0.2266, 0.1978, 0.6244], ["O", 0.6087, 0.3038, 0.7601], ["O", 0.2067, 0.5296, 0.5721], ["Zr", 0.0571, 0.4562, 0.604], ["O", 0.9329, 0.3531, 0.8082], ["O", 0.6377, 0.7233, 0.7901], ["O", 0.639, 0.9825, 0.7656], ["O", 0.3939, 0.4004, 0.4895], ["O", 0.4444, 0.6406, 0.6361], ["Zr", 0.1475, 0.0816, 0.6679], ["O", 0.8584, 0.6501, 0.9258], ["O", 0.2014, 0.65, 0.7908], ["O", 0.539, 0.9548, 0.6461], ["O", 0.7764, 0.8255, 0.8692], ["O", 0.0557, 0.8359, 0.7863], ["Hf", 0.8477, 0.2368, 0.6819], ["O", 0.513, 0.1306, 0.5898], ["O", 0.6402, 0.7225, 0.6063], ["Hf", 0.5191, 0.5554, 0.9288], ["O", 0.1716, 0.4168, 0.6492], ["O", 0.884, 0.3625, 0.7255], ["Zr", 0.4033, 0.9942, 0.5882], ["Zr", 0.7229, 0.756, 0.9215], ["O", 0.0613, 0.7785, 0.948], ["Zr", 0.1785, 0.1419, 0.9139], ["Zr", 0.512, 0.4427, 0.7338], ["Zr", 0.7991, 0.3448, 0.5825], ["O", 0.0175, 0.5978, 0.6417], ["O", 0.3456, 0.1117, 0.8951], ["O", 0.4044, 0.2079, 0.8171], ["Hf", 0.8954, 0.8473, 0.825], ["O", 0.6654, 0.7359, 0.5108], ["O", 0.2377, 0.7811, 0.7175], ["Zr", 0.6784, 0.8662, 0.6358], ["O", 0.8245, 0.9481, 0.6619], ["Zr", 0.0469, 0.3211, 0.7605], ["Zr", 0.6713, 0.3371, 0.8923], ["Zr", 0.5096, 0.8494, 0.7856], ["Zr", 0.1157, 0.7575, 0.6703], ["O", 0.5344, 0.258, 0.9344], ["Zr", 0.2691, 0.4835, 0.7798], ["O", 0.7874, 0.1215, 0.7206], ["O", 0.3992, 0.3674, 0.6035], ["O", 0.3145, 0.9979, 0.6445], ["O", 0.3165, 0.8542, 0.7991], ["O", 0.4534, 0.8527, 0.7247], ["Zr", 0.3303, 0.9941, 0.8449], ["O", 0.7686, 0.5886, 0.6784], ["O", 0.4223, 0.8147, 0.4902], ["O", 0.8041, 0.3456, 0.51], ["O", 0.5348, 0.4179, 0.6698], ["O", 0.4571, 0.7002, 0.8217], ["O", 0.1796, 0.5386, 0.9598], ["Zr", 0.1872, 0.911, 0.7564], ["O", 0.6202, 0.6363, 0.8844], ["O", 0.914, 0.4818, 0.5588], ["Hf", 0.4289, 0.2591, 0.879], ["O", 0.2645, 0.0234, 0.5559], ["O", 0.3483, 0.8664, 0.9728], ["Zr", 0.013, 0.6468, 0.9022], ["O", 0.2704, 0.3115, 0.9035], ["O", 0.8814, 0.8862, 0.4923], ["O", 0.7076, 0.437, 0.8403], ["O", 0.248, 0.2902, 0.5305], ["O", 0.1662, 0.9868, 0.8822], ["O", 0.6512, 0.126, 0.4921], ["O", 0.2047, 0.7699, 0.5314], ["O", 0.3586, 0.3418, 0.7301], ["O", 0.733, 0.9676, 0.5879], ["Zr", 0.1486, 0.1742, 0.5646], ["O", 0.5732, 0.6894, 0.9628], ["O", 0.6726, 0.4542, 0.6047], ["Zr", 0.9191, 0.1721, 0.8288], ["O", 0.5427, 0.9605, 0.535], ["O", 0.0913, 0.928, 0.6934], ["Zr", 0.9231, 0.5319, 0.6903], ["O", 0.0076, 0.1622, 0.7749], ["O", 0.9704, 0.139, 0.6605], ["O", 0.4496, 0.4798, 0.7954], ["O", 0.8696, 0.5789, 0.7573], ["O", 0.6282, 0.8991, 0.9522], ["Zr", 0.5195, 0.7597, 0.5373], ["Hf", 0.21, 0.8634, 0.9245], ["O", 0.4007, 0.4409, 0.9677], ["O", 0.0752, 0.2436, 0.9556], ["O", 0.1659, 0.7212, 0.8856], ["O", 0.8369, 0.8459, 0.9726], ["Zr", 0.434, 0.0302, 0.69], ["O", 0.5901, 0.2134, 0.8572], ["O", 0.4935, 0.9888, 0.8241], ["Zr", 0.033, 0.6538, 0.7755], ["Zr", 0.9001, 0.0228, 0.6095], ["Zr", 0.6083, 0.5759, 0.6422], ["O", 0.3544, 0.5564, 0.728], ["O", 0.0622, 0.0508, 0.5209], ["O", 0.8295, 0.1613, 0.5765]]}, "structure_after_r2scan": {"lattice_angstrom": [[11.814, 0.0, 0.0], [0.0, 11.814, 0.0], [0.0, 0.0, 31.287]], "sites_fractional": [["Ga", 0.9777, 0.9912, 0.4729], ["Ga", 0.2741, 0.2927, 0.4699], ["Ga", 0.8846, 0.4836, 0.5019], ["Ga", 0.268, 0.7811, 0.478], ["Ga", 0.4992, 0.9566, 0.4777], ["Ga", 0.7384, 0.2547, 0.4703], ["Ga", 0.4808, 0.4774, 0.4513], ["Ga", 0.7655, 0.7957, 0.4727], ["As", 0.1218, 0.3884, 0.4289], ["Sb", 0.3788, 0.117, 0.4347], ["As", 0.1286, 0.8825, 0.4292], ["Sb", 0.3636, 0.6391, 0.4222], ["As", 0.627, 0.3694, 0.4193], ["Sb", 0.8826, 0.14, 0.4242], ["As", 0.6322, 0.8856, 0.4221], ["Sb", 0.8685, 0.6219, 0.4348], ["Ga", 0.0237, 0.2592, 0.3784], ["Ga", 0.2428, 0.0046, 0.38], ["Ga", 0.0158, 0.7472, 0.3825], ["Ga", 0.2359, 0.497, 0.3776], ["Ga", 0.5012, 0.2373, 0.3781], ["Ga", 0.7473, 0.0118, 0.3775], ["Ga", 0.5151, 0.7552, 0.3777], ["Ga", 0.7453, 0.5053, 0.378], ["As", 0.125, 0.125, 0.3304], ["Sb", 0.375, 0.375, 0.3304], ["As", 0.125, 0.625, 0.3304], ["Sb", 0.375, 0.875, 0.3304], ["As", 0.625, 0.125, 0.3304], ["Sb", 0.875, 0.375, 0.3304], ["As", 0.625, 0.625, 0.3304], ["Sb", 0.875, 0.875, 0.3304], ["Ga", 0.0087, 0.0, 0.2832], ["Ga", 0.2413, 0.25, 0.2832], ["Ga", 0.0087, 0.5, 0.2832], ["Ga", 0.2413, 0.75, 0.2832], ["Ga", 0.5087, 0.0, 0.2832], ["Ga", 0.7413, 0.25, 0.2832], ["Ga", 0.5087, 0.5, 0.2832], ["Ga", 0.7413, 0.75, 0.2832], ["As", 0.125, 0.375, 0.236], ["Sb", 0.375, 0.125, 0.236], ["As", 0.125, 0.875, 0.236], ["Sb", 0.375, 0.625, 0.236], ["As", 0.625, 0.375, 0.236], ["Sb", 0.875, 0.125, 0.236], ["As", 0.625, 0.875, 0.236], ["Sb", 0.875, 0.625, 0.236], ["Ga", 0.0087, 0.25, 0.1888], ["Ga", 0.2413, 0.0, 0.1888], ["Ga", 0.0087, 0.75, 0.1888], ["Ga", 0.2413, 0.5, 0.1888], ["Ga", 0.5087, 0.25, 0.1888], ["Ga", 0.7413, 0.0, 0.1888], ["Ga", 0.5087, 0.75, 0.1888], ["Ga", 0.7413, 0.5, 0.1888], ["As", 0.125, 0.125, 0.1416], ["Sb", 0.375, 0.375, 0.1416], ["As", 0.125, 0.625, 0.1416], ["Sb", 0.375, 0.875, 0.1416], ["As", 0.625, 0.125, 0.1416], ["Sb", 0.875, 0.375, 0.1416], ["As", 0.625, 0.625, 0.1416], ["Sb", 0.875, 0.875, 0.1416], ["Ga", 0.0021, 0.0069, 0.0928], ["Ga", 0.2433, 0.2451, 0.0942], ["Ga", 0.008, 0.5051, 0.0932], ["Ga", 0.2377, 0.7464, 0.0942], ["Ga", 0.5039, 0.0117, 0.0944], ["Ga", 0.7407, 0.2427, 0.0915], ["Ga", 0.5063, 0.5076, 0.0921], ["Ga", 0.7409, 0.7422, 0.0929], ["As", 0.1336, 0.3791, 0.0504], ["Sb", 0.3825, 0.139, 0.0396], ["As", 0.1132, 0.8718, 0.0493], ["Sb", 0.3855, 0.6481, 0.0447], ["As", 0.6249, 0.3734, 0.0448], ["Sb", 0.8606, 0.1132, 0.0377], ["As", 0.6065, 0.8697, 0.0526], ["Sb", 0.8709, 0.6187, 0.039], ["Ga", 0.9932, 0.276, 0.0079], ["Ga", 0.2631, 0.9708, 0.0088], ["Ga", 0.9649, 0.7885, 0.9956], ["Ga", 0.2718, 0.4953, 0.0053], ["Ga", 0.4891, 0.3043, 0.9881], ["Ga", 0.7251, 0.9398, 0.9957], ["Ga", 0.4967, 0.8121, 0.9848], ["Ga", 0.7645, 0.4549, 0.9919], ["O", 0.3645, 0.6011, 0.9052], ["O", 0.6343, 0.2801, 0.566], ["Zr", 0.765, 0.9574, 0.7267], ["Zr", 0.6535, 0.1065, 0.5544], ["Zr", 0.2853, 0.3176, 0.6648], ["O", 0.8991, 0.0071, 0.8367], ["O", 0.95, 0.885, 0.5804], ["Hf", 0.5428, 0.2839, 0.6236], ["O", 0.2409, 0.6583, 0.6526], ["Zr", 0.104, 0.905, 0.5585], ["O", 0.33, 0.845, 0.8821], ["O", 0.5525, 0.622, 0.7071], ["O", 0.4143, 0.605, 0.5474], ["Zr", 0.284, 0.6905, 0.5906], ["O", 0.828, 0.2748, 0.8895], ["O", 0.0484, 0.4777, 0.8954], ["O", 0.7514, 0.2049, 0.8038], ["O", 0.5017, 0.422, 0.8801], ["Zr", 0.3804, 0.6926, 0.6939], ["O", 0.1632, 0.2329, 0.7079], ["Hf", 0.2374, 0.4814, 0.9053], ["O", 0.1918, 0.3226, 0.7893], ["Zr", 0.573, 0.5719, 0.8237], ["O", 0.4376, 0.1958, 0.6653], ["Hf", 0.9722, 0.3316, 0.9142], ["Zr", 0.7174, 0.6731, 0.7373], ["O", 0.2605, 0.0459, 0.719], ["O", 0.6671, 0.4471, 0.9437], ["O", 0.9041, 0.3949, 0.6407], ["O", 0.0823, 0.4929, 0.7498], ["O", 0.0414, 0.2065, 0.8757], ["O", 0.221, 0.0537, 0.7979], ["O", 0.178, 0.0143, 0.9606], ["O", 0.8938, 0.3712, 0.9723], ["O", 0.2559, 0.5145, 0.8421], ["O", 0.6557, 0.5125, 0.7648], ["O", 0.4497, 0.1174, 0.7466], ["Zr", 0.3364, 0.4392, 0.551], ["O", 0.0777, 0.0417, 0.6045], ["Hf", 0.7576, 0.3714, 0.7838], ["O", 0.9981, 0.6926, 0.7125], ["O", 0.8225, 0.8302, 0.7661], ["O", 0.1613, 0.8125, 0.6092], ["Zr", 0.5716, 0.1481, 0.7936], ["O", 0.9602, 0.6892, 0.839], ["O", 0.6868, 0.8161, 0.6983], ["Zr", 0.2921, 0.6989, 0.8431], ["O", 0.3993, 0.8196, 0.584], ["O", 0.707, 0.2602, 0.6445], ["Zr", 0.2924, 0.1876, 0.7624], ["O", 0.0422, 0.2992, 0.5767], ["O", 0.2195, 0.1982, 0.6244], ["O", 0.5992, 0.3044, 0.76], ["O", 0.2025, 0.5296, 0.5708], ["Zr", 0.051, 0.4583, 0.6029], ["O", 0.9237, 0.3524, 0.8078], ["O", 0.6293, 0.7231, 0.7888], ["O", 0.6293, 0.9851, 0.7643], ["O", 0.3914, 0.4001, 0.489], ["O", 0.4381, 0.638, 0.635], ["Zr", 0.1391, 0.0823, 0.6669], ["O", 0.849, 0.6469, 0.9261], ["O", 0.1946, 0.6501, 0.7894], ["O", 0.5344, 0.9577, 0.6457], ["O", 0.7682, 0.8205, 0.8684], ["O", 0.0478, 0.8368, 0.785], ["Hf", 0.8413, 0.2395, 0.6804], ["O", 0.5038, 0.1318, 0.5889], ["O", 0.6261, 0.7274, 0.6028], ["Hf", 0.5108, 0.5469, 0.9293], ["O", 0.1661, 0.419, 0.6486], ["O", 0.8765, 0.3623, 0.7248], ["Zr", 0.3983, 0.9935, 0.5873], ["Zr", 0.7128, 0.7519, 0.9214], ["O", 0.0505, 0.7782, 0.946], ["Zr", 0.1698, 0.1379, 0.9142], ["Zr", 0.5058, 0.4439, 0.7332], ["Zr", 0.7898, 0.3501, 0.5823], ["O", 0.0115, 0.5998, 0.6411], ["O", 0.3361, 0.1102, 0.8942], ["O", 0.3969, 0.2113, 0.8168], ["Hf", 0.8856, 0.8484, 0.8243], ["O", 0.6573, 0.7371, 0.5092], ["O", 0.2308, 0.7812, 0.7161], ["Zr", 0.6727, 0.8703, 0.6338], ["O", 0.8157, 0.9534, 0.6606], ["Zr", 0.0379, 0.3199, 0.7604], ["Zr", 0.6639, 0.3318, 0.8921], ["Zr", 0.5002, 0.8495, 0.7857], ["Zr", 0.1086, 0.7586, 0.6688], ["O", 0.5296, 0.2518, 0.9344], ["Zr", 0.2605, 0.4831, 0.7778], ["O", 0.7816, 0.1243, 0.7193], ["O", 0.3931, 0.3686, 0.6037], ["O", 0.3093, 0.9968, 0.644], ["O", 0.3082, 0.8517, 0.7988], ["O", 0.4453, 0.8533, 0.7244], ["Zr", 0.3194, 0.9895, 0.8453], ["O", 0.7627, 0.591, 0.6772], ["O", 0.4182, 0.8212, 0.4919], ["O", 0.7987, 0.3545, 0.5109], ["O", 0.5319, 0.4201, 0.669], ["O", 0.4527, 0.7036, 0.824], ["O", 0.178, 0.5296, 0.9611], ["Zr", 0.1802, 0.9108, 0.7552], ["O", 0.6136, 0.6307, 0.8844], ["O", 0.9129, 0.4869, 0.5589], ["Hf", 0.4214, 0.2569, 0.8795], ["O", 0.2592, 0.0225, 0.5552], ["O", 0.3407, 0.861, 0.9724], ["Zr", 0.0013, 0.6469, 0.9009], ["O", 0.264, 0.3136, 0.9037], ["O", 0.8796, 0.8845, 0.4918], ["O", 0.6984, 0.4336, 0.8395], ["O", 0.2451, 0.2892, 0.5298], ["O", 0.1584, 0.9816, 0.8826], ["O", 0.6606, 0.1357, 0.4931], ["O", 0.1998, 0.7686, 0.5308], ["O", 0.3518, 0.3428, 0.7302], ["O", 0.7283, 0.9694, 0.5861], ["Zr", 0.1436, 0.1736, 0.5634], ["O", 0.5681, 0.6813, 0.9626], ["O", 0.6717, 0.4659, 0.6022], ["Zr", 0.9101, 0.172, 0.8294], ["O", 0.5359, 0.9612, 0.5364], ["O", 0.0843, 0.9283, 0.6927], ["Zr", 0.9172, 0.5338, 0.6897], ["O", 0.0004, 0.1616, 0.7759], ["O", 0.9643, 0.1398, 0.6599], ["O", 0.4435, 0.4871, 0.7938], ["O", 0.8628, 0.5826, 0.7557], ["O", 0.6189, 0.8911, 0.953], ["Zr", 0.5218, 0.7483, 0.5427], ["Hf", 0.2034, 0.8577, 0.9253], ["O", 0.4061, 0.4367, 0.9709], ["O", 0.0688, 0.2399, 0.9557], ["O", 0.164, 0.7065, 0.8876], ["O", 0.8302, 0.8444, 0.9716], ["Zr", 0.426, 0.0282, 0.6901], ["O", 0.582, 0.2085, 0.8573], ["O", 0.4833, 0.9873, 0.8241], ["Zr", 0.0264, 0.6552, 0.7746], ["Zr", 0.8929, 0.0265, 0.6083], ["Zr", 0.6009, 0.5758, 0.6419], ["O", 0.3461, 0.5556, 0.7256], ["O", 0.0561, 0.0525, 0.5208], ["O", 0.8225, 0.167, 0.5776]]}, "definitions": "The barrier for holes is the channel's valence edge less the insulator's, and that for electrons is the insulator's conduction edge less the channel's. By our own rule, the glass's valence edge passes over one filled level for every 20 anions, which in oxides usually puts it 0.2 to 0.7 eV under the highest, and with nitrogen can put it further. Its conduction edge passes over up to as many empty levels that are spread over fewer than ten atoms.", "run_times": ["r²SCAN and HSE06 on the channel's crystal in our DFT code (8 atoms): 91 s on 16 vCPUs (AMD EPYC).", "melt, quench and vibrations of the glass with PET-MAD, 6 runs (105 atoms): 776 to 2,480 s each on 4 vCPUs (AMD EPYC, Intel Xeon).", "r²SCAN relaxation of the glass in our DFT code, 6 runs (105 atoms): 126 to 591 s each on 16 vCPUs (AMD EPYC, Intel Xeon).", "levels of the glass in our DFT code, once with HSE06 and twice with dielectric-dependent PBE0, 6 runs (105 atoms): 230 to 538 s each on 16 vCPUs (AMD EPYC, Intel Xeon).", "melt and quench of the insulator on the channel with PET-MAD, 10 runs (235 atoms): 645 to 1,316 s each on 16 vCPUs (AMD EPYC, Intel Xeon).", "r²SCAN relaxation of the stack in our DFT code, 10 runs (235 atoms): 306 to 740 s each on 16 vCPUs (AMD EPYC, Intel Xeon)."]}